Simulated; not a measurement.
{"formula": "Sc6CoSb2", "space_group": "P-62m", "property": "magnetic moments under pressure", "method": {"name": "r²SCAN, from cells of slightly less and more volume with the shape and atoms relaxed, at 0 K", "program": "dft", "known_error": "In our tests of r²SCAN on three strongly magnetic metals, the net moment's fall with pressure was within 12% of the measured one in two of them, but three times too small in YFe₂, and in 29 crystals whose d ln m/d ln V was 1 or more, another meta-GGA found no magnetic order in half, and typically differed by a factor of two in the rest."}, "notes": ["The values leave out spin–orbit coupling.", "The remaining notes are on the crystal's structure and ground state.", "r²SCAN puts the magnetic metals Cr, Fe and Co too low in energy beside many of their compounds, so one that has been made can seem unstable, most of all where that element is among its competing phases.", "r²SCAN can give a metal moments that are too large, or that the real one lacks, and can choose the wrong order."], "values": {"log_moment_slope_with_log_volume": 0.67, "hydrostatic_bulk_modulus_GPa": 77.7}, "structure": {"cell": {"a": 7.665, "c": 3.878}, "sites": [["Sc", "3f", 0.3935, 0, 0], ["Sc", "3g", 0.765, 0, 0.5], ["Co", "1a", 0, 0, 0], ["Sb", "2d", "1/3", "2/3", 0.5]], "relaxed_in": "r²SCAN", "starting_structure": "a calculated one, made by putting other elements into a structure from the Materials Project or the Crystallography Open Database and relaxing it with the learned potential PET-OMat"}, "ground_state": {"method": "r²SCAN", "program": "dft", "energy_above_hull_meV_per_atom": 11, "magnetic_order": "ferromagnetic"}, "notes_on_the_results": {"notes": ["With 2% less and more volume (steps of 0.02 in ln V), and the shape and atoms relaxed, in the same magnetic order, the pressure changes by +1.62 and −1.49 GPa, which is a bulk modulus of 77.7 GPa. Each 1% of volume changes a by 0.29% and c by 0.42%.", "The integral of the spin density's size, which is 0.46 μB per atom, changes by −1.36% when squeezed and by +1.31% when stretched, so d ln m/d ln V is 0.67. The net moment changes by −0.022 and +0.021 μB per formula unit."]}, "run_times": {"this_property": ["r²SCAN relaxation in a fixed cell, 5 runs (9 atoms, 637 k-points, spin-polarised): from 27 s (1 step) to 56 s (4 steps) on 16 vCPUs (AMD EPYC), summing to 3.1 min."]}}